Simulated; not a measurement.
{"material": "amorphous In₅₁Sn₃₂Ga₁₇ oxide", "family": "amorphous oxide semiconductors", "design": {"base": "In", "second": "Sn", "second_percent": 32, "third": "Ga", "third_percent": 17, "fourth": null, "fourth_percent": 0}, "nominal_atomic_percent": {"Ga": 6.39, "In": 19.17, "O": 62.41, "Sn": 12.03}, "method": "One cell of this glass, which learned potentials quenched from the melt and DFT then relaxed. One cell's values scatter about the glass's. Springs kept the hot anions from pairing. So fast a quench leaves more disorder than a real glass has, and the composition may really crystallise or unmix. VASP then calculated the cells in r²SCAN+rVV10 at one k-point, without spin. A cell counts as relaxed if no force is over 0.15 eV/Å. A learned potential proposes how the ions follow a strain or a field, and directions in which it slides are pinned. That can leave one cell's modulus a fifth too high. The moduli are Voigt's averages, an upper bound. Neighbours are counted within 1.32 times the cation's usual distance to its three nearest anions, and their means are over the cations. The mean bond length averages each kind of bond's median. The formation energy is from the elements' crystals and molecules, whose runs had their own cutoff and k-meshes, with no correction. The electrons' responses are plain r²SCAN's. ε∞ is from our DFT code, by perturbation theory on a 3×3×3 mesh, with the cells as VASP had relaxed them. The ions' part of κ is VASP's, with Born charges from a finite field at one k-point. The spectrum is VASP's, of independent electrons on a 3×3×3 mesh, with the empty bands raised by HSE06's shift. Tauc's line is fitted where α is 30,000 to 200,000 per cm, and no gap is given where it ends well below the cells' lowest transitions. The index is at 633 nm, from our DFT code's ε∞, with that spectrum's dispersion.", "check_against_measurements": {"summary": "Against measurements on dense films and bulk glasses of oxides and oxynitrides, this method's mean error, and its root-mean-square error in a change, were: density 1% low and 5% (45 cases); Young's modulus 18% low and 21% (29 cases); index 1% high and 3% (34 cases); dielectric constant κ 3% low and 37% (76 cases); Tauc gap 13% low and 23% (31 cases, and 1 with no value). Over amorphous materials of all sorts, they were 1% high and 2% for 50 bond lengths, and 1% high and 13% for 53 coordination numbers. No formation energy or thermal conductivity was compared. Those cases had ε∞ from VASP's finite field at one k-point, so the index and κ with our DFT code's ε∞ haven't been compared with measurements.", "properties": {"density": {"bar": "met", "least_change_taken_as_resolved": "12%"}, "Young's modulus": {"bar": "missed, with an error in a change of 21% (23% among films), against a bar of 11% and 64% for predicting no change", "least_change_taken_as_resolved": "26%"}, "refractive index": {"bar": "missed, with an error in a change of 4.1% among films, against a bar of 3.5% and 19% for predicting no change", "least_change_taken_as_resolved": "7%"}, "dielectric constant κ": {"bar": "missed, with an error in a change of 37% (45% among films), against a bar of 15% and 90% for predicting no change", "least_change_taken_as_resolved": "57%"}, "mean bond length": {"bar": "missed, with an error in a change of 2.7% among films, against a bar of 2% and 22% for predicting no change", "least_change_taken_as_resolved": "4%"}, "mean coordination number": {"bar": "missed, with an error in a change of 13% (15% among films), against a bar of 10% and 69% for predicting no change", "least_change_taken_as_resolved": "17%"}}}, "atoms_in_the_cell": {"Ga": 6, "In": 20, "O": 63, "Sn": 12}, "density_g_per_cm3": 6.448, "youngs_modulus_gpa": 118.266, "mean_coordination": 5.553, "mean_bond_length_angstrom": 2.094, "formation_energy_ev_per_atom": -1.816, "static_dielectric_constant": 13.535, "refractive_index": 2.097, "bulk_modulus_gpa": 112.561, "shear_modulus_gpa": 44.632, "electronic_dielectric_constant": 4.181, "hse06_gap_between_levels_at_gamma_ev": 2.334, "failures": [], "structure_from_the_learned_potential": {"cubic_cell_side_angstrom": 10.996, "positions_angstrom": {"Ga": [[8.589, 4.181, 4.645], [1.495, 7.76, 8.256], [10.946, 0.986, 5.137], [7.032, 1.289, 9.022], [9.812, 3.33, 1.712], [2.833, 0.958, 4.325]], "In": [[9.908, 2.567, 7.488], [1.383, 10.648, 7.429], [8.359, 3.942, 10.104], [6.373, 6.401, 4.243], [0.721, 7.758, 5.175], [1.83, 2.638, 1.738], [9.095, 7.061, 2.525], [6.151, 6.983, 0.781], [8.838, 9.401, 4.798], [6.102, 10.422, 5.988], [9.408, 9.488, 7.996], [3.86, 7.871, 6.214], [2.09, 10.444, 10.615], [0.942, 8.522, 1.966], [9.49, 6.278, 6.898], [2.056, 4.962, 7.717], [3.126, 7.499, 10.586], [5.031, 4.367, 10.046], [4.288, 2.093, 7.366], [4.951, 1.106, 1.17]], "O": [[8.877, 4.535, 8.13], [1.847, 3.86, 0.071], [0.323, 4.259, 2.453], [0.334, 9.219, 8.6], [7.994, 10.059, 6.682], [5.94, 0.845, 7.558], [6.072, 8.461, 10.154], [3.523, 0.321, 2.757], [6.273, 0.508, 10.492], [10.082, 5.205, 5.04], [5.038, 3.181, 0.805], [2.51, 8.313, 3.545], [3.148, 4.29, 3.094], [4.492, 6.117, 10.942], [0.585, 6.416, 7.158], [9.772, 0.18, 4.02], [10.007, 4.502, 0.185], [5.673, 8.472, 6.99], [3.197, 6.708, 7.877], [2.407, 4.002, 5.849], [6.137, 5.656, 8.54], [8.979, 2.805, 3.387], [2.743, 1.017, 8.232], [8.534, 0.024, 1.406], [9.958, 8.267, 6.169], [0.689, 3.451, 8.377], [0.363, 10.072, 0.736], [8.512, 7.525, 8.368], [8.08, 2.998, 6.078], [6.902, 5.078, 0.322], [2.974, 9.104, 1.066], [10.84, 2.756, 5.578], [7.543, 5.655, 5.885], [6.343, 1.857, 2.679], [2.777, 9.032, 9.26], [1.403, 6.474, 9.792], [5.608, 10.081, 1.575], [7.79, 7.802, 3.985], [5.136, 3.874, 6.578], [3.481, 3.549, 8.823], [10.819, 1.863, 1.164], [8.027, 5.212, 2.958], [6.512, 3.138, 8.988], [2.16, 6.564, 1.405], [1.57, 2.206, 3.701], [2.89, 1.352, 0.203], [5.838, 4.373, 3.73], [4.151, 1.858, 5.224], [8.749, 10.209, 9.928], [4.958, 7.328, 2.576], [7.804, 8.111, 1.165], [1.993, 8.727, 6.552], [8.832, 1.849, 9.251], [4.542, 9.511, 4.857], [0.597, 0.817, 9.694], [4.317, 6.215, 4.917], [7.136, 10.611, 4.169], [1.581, 0.103, 5.325], [1.505, 6.064, 4.301], [10.469, 0.506, 6.964], [10.526, 8.4, 3.533], [10.605, 7.069, 1.142], [8.155, 2.83, 0.911]], "Sn": [[7.219, 9.854, 0.295], [1.899, 2.405, 9.587], [0.676, 5.523, 0.441], [8.094, 0.988, 3.14], [6.666, 3.753, 1.948], [3.136, 6.333, 3.136], [10.034, 0.427, 10.996], [0.829, 4.151, 4.481], [6.974, 4.256, 7.247], [4.184, 3.903, 4.807], [4.179, 9.372, 2.83], [6.568, 7.57, 8.456]]}}, "structure_relaxed_by_dft": {"cubic_cell_side_angstrom": 10.985, "positions_angstrom": {"Ga": [[8.572, 4.181, 4.637], [1.492, 7.754, 8.244], [10.938, 0.994, 5.128], [7.029, 1.276, 9.014], [9.8, 3.331, 1.717], [2.832, 0.957, 4.322]], "In": [[9.902, 2.565, 7.488], [1.38, 10.633, 7.424], [8.35, 3.934, 10.093], [6.359, 6.405, 4.244], [0.719, 7.749, 5.161], [1.84, 2.633, 1.739], [9.088, 7.057, 2.525], [6.155, 6.969, 0.78], [8.829, 9.394, 4.804], [6.09, 10.408, 5.988], [9.402, 9.48, 8.0], [3.85, 7.86, 6.207], [2.092, 10.436, 10.594], [0.939, 8.51, 1.953], [9.481, 6.275, 6.892], [2.06, 4.958, 7.712], [3.14, 7.498, 10.558], [5.019, 4.356, 10.04], [4.284, 2.093, 7.361], [4.943, 1.103, 1.164]], "O": [[8.871, 4.53, 8.12], [1.841, 3.858, 0.071], [0.323, 4.267, 2.453], [0.337, 9.211, 8.618], [7.976, 10.046, 6.693], [5.922, 0.832, 7.555], [6.063, 8.455, 10.141], [3.514, 0.324, 2.742], [6.254, 0.504, 10.488], [10.069, 5.22, 5.026], [5.02, 3.183, 0.812], [2.507, 8.303, 3.535], [3.161, 4.275, 3.077], [4.489, 6.107, 10.937], [0.587, 6.403, 7.143], [9.761, 0.176, 4.016], [9.995, 4.498, 0.179], [5.67, 8.451, 6.975], [3.208, 6.7, 7.871], [2.406, 4.001, 5.84], [6.129, 5.65, 8.534], [8.969, 2.794, 3.39], [2.734, 1.02, 8.217], [8.522, 0.022, 1.409], [9.956, 8.266, 6.174], [0.689, 3.449, 8.369], [0.365, 10.07, 0.736], [8.512, 7.51, 8.377], [8.056, 2.992, 6.069], [6.898, 5.067, 0.318], [2.982, 9.099, 1.052], [10.818, 2.768, 5.579], [7.529, 5.658, 5.882], [6.332, 1.849, 2.676], [2.798, 9.038, 9.231], [1.41, 6.459, 9.772], [5.615, 10.066, 1.593], [7.776, 7.801, 3.983], [5.128, 3.876, 6.577], [3.475, 3.547, 8.812], [10.819, 1.862, 1.171], [8.031, 5.203, 2.943], [6.498, 3.128, 8.981], [2.158, 6.556, 1.393], [1.56, 2.207, 3.705], [2.892, 1.355, 0.2], [5.841, 4.367, 3.73], [4.157, 1.858, 5.218], [8.731, 10.206, 9.92], [4.957, 7.315, 2.571], [7.808, 8.101, 1.157], [1.986, 8.718, 6.54], [8.832, 1.85, 9.252], [4.53, 9.502, 4.851], [0.592, 0.823, 9.68], [4.307, 6.201, 4.913], [7.122, 10.603, 4.179], [1.582, 0.093, 5.323], [1.509, 6.056, 4.287], [10.455, 0.507, 6.96], [10.514, 8.39, 3.524], [10.585, 7.068, 1.124], [8.142, 2.817, 0.906]], "Sn": [[7.208, 9.843, 0.302], [1.897, 2.407, 9.58], [0.672, 5.522, 0.433], [8.082, 0.981, 3.14], [6.656, 3.742, 1.944], [3.137, 6.322, 3.118], [10.024, 0.432, 0.001], [0.822, 4.153, 4.478], [6.965, 4.251, 7.242], [4.184, 3.904, 4.805], [4.175, 9.363, 2.826], [6.565, 7.561, 8.446]]}}, "run_times": ["r²SCAN response to a field in our DFT code, 4 runs (101 to 104 atoms): 29 to 36 s each on one H100."]}